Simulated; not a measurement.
{"formula": "YPt3Sn", "space_group": "I4mm", "property": "Mössbauer parameters", "of": {"nucleus": "119Sn"}, "method": {"name": "r²SCAN", "program": "dft", "known_error": "In our tests its isomer shifts missed 27 measured ones by 0.12 mm/s on average, and its splittings were typically a quarter off, and too large for tin(II)."}, "notes": ["The parameters are for atoms at rest. Velocities are for the γ ray of 23.87 keV. The splitting has the sign of eQVzz, for the excited level's tabulated quadrupole moment Q of −132 mb (Stone, IAEA, INDC(NDS)-0833, 2021).", "The isomer shift is against CaSnO₃ or SnO₂, from the density at the nucleus by a straight line that is fitted to the measured shifts of 27 sites. How well it ranks similar crystals hasn't been tested.", "Spin–orbit coupling is left out, which can move the gradients at and beside Pt and Sn. In our tests it moved some heavy elements' by next to nothing, and Bi's in Bi₂Se₃ by over half."], "caution": "The crystal's structure or ground state is in some doubt; see the notes after the results.", "values": {"sites": {"Sn": {"isomer_shift_mm_per_s": 1.61, "quadrupole_splitting_mm_per_s": 1.35, "Vzz_1e21_V_per_m2": -16.2, "asymmetry": 0, "Vzz_axis": "along c (towards a neighbouring Pt)"}}}, "structure": {"cell": {"a": 4.065, "c": 12.218}, "sites": [["Y", "2a", 0, 0, 0], ["Pt", "2a", 0, 0, 0.455], ["Pt", "4b", 0, 0.5, 0.3034], ["Sn", "2a", 0, 0, 0.6635]], "relaxed_in": "r²SCAN", "starting_structure": "a guess, made by putting other elements into a known structure and scaling its cell"}, "ground_state": {"method": "r²SCAN", "program": "dft", "energy_above_hull_meV_per_atom": 118, "magnetic_order": "none"}, "notes_on_the_results": {"notes": ["By Löwdin's projections, Sn's valence shell holds 1.43 s and 2.82 p electrons, of which the p orbital along the axis of Vzz holds 1.00 electrons, and the two across it 0.91 each on average. These counts move charge from anions to cations, so they compare only between sites with like neighbours, and to about 0.03 electron. In our tests an imbalance of under 0.2 electron followed the gradient poorly. In a few test crystals an s electron was worth about +3.6 mm/s of shift, and a p electron −0.4.", "The remaining notes are on the crystal's structure and ground state.", "The crystal's relaxation moved far from the starting structure."]}, "run_times": {"this_property": ["r²SCAN single point with electric field gradients, 2 runs (5 atoms): 34 s (1,944 k-points) and 42 s (4,000 k-points) on 4 vCPUs (AMD EPYC).", "r²SCAN single point (5 atoms, 864 k-points): 18 s on 4 vCPUs (AMD EPYC).", "Together these used 6.3 vCPU-minutes."]}}